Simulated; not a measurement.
{"formula": "LiMgVO4", "space_group": "Cmcm", "property": "the electronic and static permittivities, Born charges and optical vibrations at Γ", "method": {"name": "the dielectric response, starting from the crystal as relaxed in PBEsol", "program": "our DFT code", "run_in": "PBEsol", "as_run": ["Our DFT code calculated the response to a field and the vibrations at Γ by perturbation theory in PBEsol, for the relaxed crystal."], "by_quantity": ["birefringence: PBEsol, of the electrons alone, at long wavelengths; in size", "refractive index: PBEsol, of the electrons alone, at long wavelengths"], "in_general": "Perturbation theory gives the electronic permittivity and, except in most magnets, the Born charges. Where it can't take the ground state's functional, another stands in. Harmonic vibrations give the ions' part. Against measurements, r²SCAN's electronic permittivity was typically 5% off (HSE06's 2%), at worst 31% high or 66% low, and the top frequency 3%. Across 120 crystals, r²SCAN's static permittivity was typically 4% off below 20, and 21% above. Our DFT code gives the electrons' response and force constants. A repeat uses VASP. Our own scripts take slopes where runs give only forces or Berry phases, impose symmetry and sum rules, find the modes, and apply Gonze and Lee's formulas."}, "notes": ["Our DFT code calculated the response to a field and the vibrations at Γ by perturbation theory in PBEsol, for the relaxed crystal."], "structure": {"cell": {"a": 5.616, "b": 8.573, "c": 6.226}, "sites": [["Li", "4c", 0, 0.3376, 0.25], ["Mg", "4a", 0, 0, 0], ["V", "4c", 0, 0.6453, 0.25], ["O", "8f", 0, 0.2412, 0.5299], ["O", "8g", 0.2453, 0.5199, 0.25]], "relaxed_in": "PBEsol", "starting_structure": "a measured one from the Crystallography Open Database"}, "values": {"electronic_permittivity": 3.64, "static_permittivity": 9.4, "refractive_index": 1.907, "birefringence": 0.024, "lowest_optical_vibration_at_Γ_in_cm⁻¹": 110, "highest_vibration_at_Γ_without_the_longitudinal_shift_in_cm⁻¹": 905, "highest_vibration_at_Γ_with_the_longitudinal_shift_in_cm⁻¹": 967}, "notes_on_the_results": {"notes": ["Electronic permittivity ε∞, with the ions held: 3.63 along a, 3.69 along b and 3.60 along c, with a mean of 3.64. Well below the gap and above the vibrations, the mean gives a refractive index of 1.907, and the birefringence is 0.024.", "Born charges in e, as means over directions: Li +1.10 (principal values +0.86, +1.11 and +1.31), Mg +2.50 (principal values +2.08, +2.56 and +2.85), V +3.23, O1 −1.63 (principal values −2.92, −1.06 and −0.91), O2 −1.78 (principal values −3.07, −1.16 and −1.11).", "Static permittivity, with the ions free and the cell held: 12.2 along a, 8.59 along b and 7.38 along c, with a mean of 9.38. Of the 5.74 that the ions add to the mean, 1.40 comes from the vibration at 183 cm⁻¹ (kinetic energy 56% O and 36% Li), 0.97 from that at 318 cm⁻¹ (61% Mg and 28% O) and 0.82 from that at 312 cm⁻¹ (61% Mg, 24% O and 15% V). The polar vibrations' mean frequency, weighted by what each adds and taken over inverse squares, is 274 cm⁻¹.", "Optical vibrations at Γ, without the longitudinal shift, run from 110 to 905 cm⁻¹, and number 39. The lowest one's kinetic energy is 46% O, 43% V and 11% Li, and the highest one's 84% O and 14% V. With the field that a long polar wave brings, the highest frequency in any direction is 967 cm⁻¹, and that vibration's kinetic energy is 74% O and 24% V."]}, "run_times": {"this_calculation": ["Our DFT code, PBEsol DFPT Γ-point phonons, permittivity and Born charges with their ground state (14 atoms, 60 k-points, further k-points of its own for the field's response): 26 s on 16 vCPUs (AMD EPYC)."]}}